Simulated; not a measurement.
{"formula": "ErCoIn5", "space_group": "P4/mmm", "property": "Bader charges", "method": {"name": "r²SCAN, with Bader's analysis of the density", "program": "our DFT code", "known_error": "In our tests on ten compounds of lanthanides with 4f in the core, our DFT code's charge on the lanthanide was 0.03 to 0.08 e higher than VASP's, and no other element's differed by more."}, "notes": ["Sites are numbered by element in the order of the structure's list, and are given only where an element's atoms differ by 0.05 e or more.", "A Bader charge is not an oxidation state: in a salt it's usually smaller, and in an alloy it also counts how the atoms share the space.", "Our own script averages the atoms' charges, and gives any maximum of the density on a bond between two like atoms of a non-metal or metalloid to those atoms.", "Electrons between the atoms, as in an electride, count as an atom's unless the density has a maximum there.", "The remaining notes are on the crystal's structure and ground state.", "Er is calculated as trivalent, with its 4f electrons held in the core, so their moment and levels are left out. Its PAW file is pslibrary's, regenerated with an added f projector that was set by agreement with VASP.", "r²SCAN puts the magnetic metals Cr, Fe and Co too low in energy beside many of their compounds, so one that has been made can seem unstable, most of all where that element is among its competing phases."], "values": {"mean_charges_e": {"Er": 1.39, "Co": -0.49, "In": -0.18}, "charges_of_unlike_sites_e": {"In1": -0.53, "In2": -0.09}, "mean_basin_volumes_Å3": {"Er": 17.2, "Co": 15.6, "In": 23.8}}, "structure": {"cell": {"a": 4.529, "c": 7.407}, "sites": [["Er", "1a", 0, 0, 0], ["Co", "1b", 0, 0, 0.5], ["In", "1c", 0.5, 0.5, 0], ["In", "4i", 0, 0.5, 0.3062]], "relaxed_in": "r²SCAN", "starting_structure": "a calculated one from the Materials Project"}, "ground_state": {"method": "r²SCAN", "program": "our DFT code", "energy_above_hull_meV_per_atom": 1, "magnetic_order_without_4f_moments": "none"}, "run_times": {"this_property": ["Our DFT code, r²SCAN single point with Bader charges (7 atoms, 576 k-points): 28 s on 4 vCPUs (AMD EPYC)."]}}